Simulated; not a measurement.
{"formula": "FeRuPtGa", "space_group": "F-43m", "property": "magnetic moments under pressure", "method": {"name": "r²SCAN, from cells of slightly less and more volume with the shape and atoms relaxed, at 0 K", "program": "dft", "known_error": "In our tests of r²SCAN on three strongly magnetic metals, the net moment's fall with pressure was within 12% of the measured one in two of them, but three times too small in YFe₂, and in 29 crystals whose d ln m/d ln V was 1 or more, another meta-GGA found no magnetic order in half, and typically differed by a factor of two in the rest."}, "notes": ["The values leave out spin–orbit coupling.", "The remaining notes are on the crystal's structure and ground state.", "The magnetic orders were compared without spin–orbit coupling, which is strong on Ru, and can change which is lowest.", "r²SCAN can give a metal moments that are too large, or that the real one lacks, and can choose the wrong order."], "values": {"log_moment_slope_with_log_volume": 0.43, "hydrostatic_bulk_modulus_GPa": 221}, "structure": {"cell": {"a": 6.044}, "sites": [["Fe", "4a", 0, 0, 0], ["Ru", "4c", 0.25, 0.25, 0.25], ["Pt", "4d", 0.75, 0.75, 0.75], ["Ga", "4b", 0.5, 0.5, 0.5]], "relaxed_in": "r²SCAN", "starting_structure": "a calculated one from the Alexandria database"}, "ground_state": {"method": "r²SCAN", "program": "dft", "energy_above_hull_meV_per_atom": 0, "magnetic_order": "ferromagnetic"}, "notes_on_the_results": {"notes": ["With 2% less and more volume (steps of 0.02 in ln V), and the shape and atoms relaxed, in the same magnetic order, the pressure changes by +4.63 and −4.19 GPa, which is a bulk modulus of 221 GPa.", "The integral of the spin density's size, which is 1.21 μB per atom, changes by −0.82% when squeezed and by +0.91% when stretched, so d ln m/d ln V is 0.43. The net moment changes by −0.023 and +0.027 μB per formula unit."]}, "run_times": {"this_property": ["r²SCAN relaxation in a fixed cell, 3 runs (4 atoms, 16×16×16 k-mesh, spin-polarised, 1 step): 7 to 12 s each on 16 vCPUs, summing to 29 s."]}}